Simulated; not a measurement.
{"step": "Zn(C2H5)2Cl* + RuCl3* → Ru(C2H5)Cl3* + Zn(C2H5)Cl*", "face": "Ru(0001)", "about": "Part of a network of reactions for the thermal atomic layer deposition of Ru on itself. The slab was cut from the crystal at rev-vdW-DF2's lattice (a = 2.711, c = 4.276 Å), and is 6.4 Å thick, with its lowest 50% of atoms held. In rev-vdW-DF2's tests of this slab with Cl, CO and an adatom, a finer k-mesh than the energies' moved an energy of adsorption by up to 0.01 eV (0.5%), a wider cell (where the site was the same) by 0.01 eV (0.6%), and more held layers by 0.07 eV (3.3%), where the percentages are of those energies' mean size.", "method": "Plane-wave PAW DFT in our DFT code. rev-vdW-DF2 made the structures and vibrations, from starts that learned potentials proposed, and r²SCAN+rVV10, optB88-vdW and RPBE are single points on those structures. optB88-vdW is close kin to rev-vdW-DF2, so their agreement shows little, and RPBE has no dispersion, so it binds large fragments too weakly. A star marks what is adsorbed. Each fragment is alone in its cell on a clean face, where a film that grows is crowded and rough. Energies are electronic, with no zero-point energy unless they say so. The slab is Ru100, with its lowest 50 atoms held, in a cell of 1.59 nm² by 25 Å, with a dipole correction. Its k-mesh is 2×2 shifted for structures and 3×3 shifted for energies, which are extrapolated from a Gaussian smearing of 0.2 eV. Each energy had a search for lower electronic states. rev-vdW-DF2's also tested for a magnet, and the other methods have spin only where it found one. Wavenumbers are with the slab held still, so by the reduced mass the stretch of a bond to one of its atoms is too low, by up to about half where that atom is much the lighter. Reactants and products are each at their lowest found, and apart, from runs that aren't among those timed here. Atoms count as bonded within 1.22 times the sum of their covalent radii plus 0.1 Å, and hollows of different stacking aren't told apart.", "search": "The learned potential PET-MAD began 36 scans and 80 guesses with the bonds half made, and refined the lowest, which it also tried at 24 other places. Another learned potential climbed from 32 copies of the lowest tops. DFT tried 1 of the lowest paths, and a lower one may exist. Moves between sites and conformers are taken to be faster than the step. One calculator jumped between all these structures, which is the likely cause of any warning on its trajectory's energy.", "known_errors": ["Against 15 barriers of small molecules on Ru, Rh, Ir and NiAl, derived from measurements (three are those of functionals that match molecular beams, one of them RPBE), the mean absolute error was 0.41 eV (46% of the mean size) in rev-vdW-DF2, 0.50 (55%) in r²SCAN+rVV10, 0.35 (39%) in optB88-vdW and 0.16 (18%) in RPBE. On average rev-vdW-DF2 put the 7 from the gas 0.56 eV (77%) too low, the 5 splittings on the surface 0.29 eV (31%) too low and the 3 recombinations 0.28 eV (22%) too high. In rev-vdW-DF2, 29 differences between them of over 0.2 eV (0.87 on average) were 58% off, and 86% had the right sign. So rev-vdW-DF2 missed our pass mark (0.2 eV and 25%, with differences under 50% off and 85% right in sign). RPBE met it. Trends between faces are barely tested. No measured case had a halogen, a precursor or a large ligand, or was on Mo or a silicide.", "In all 26 whole reactions that were checked against tabulated enthalpies (of metal halides, carbonyls and RuO₄), all four methods put the way from the gaseous precursor to the film too far uphill, by a mean 1.6 to 1.9 eV a molecule (47% to 57% of the mean size). Their spread doesn't show this error, and how it's shared among the steps is unknown.", "A random 162 steps were searched again on PET-MAD alone, about three times as hard and from another seed. In rev-vdW-DF2 its top was over 0.1 eV lower (about 14% of a typical barrier) in 24, and that much higher in 11. Only 10 of the lower ones were converged saddles that lead to the products, and those were at most 0.5 eV lower.", "As a test of the program alone, VASP made r²SCAN+rVV10 single points on the same structures for 1099 steps of smaller fragments without spin. Its barriers differed from our DFT code's by a mean 0.004 eV (0.6% of their mean size), and by at most 0.03."], "outcome": "On the lowest proposed path DFT couldn't converge this step's saddle, so the barrier is only an estimate, which may be too high or too low. The top is no stationary point: DFT relaxed it with its reacting coordinates held where PET-MAD's path was highest, and with springs on any other bond within the adsorbate that was about to part. ", "in_rev-vdW-DF2": {"apart": {"Zn(C2H5)2Cl*": "Zn to 3 Ru; C to 1 Ru (×2); Cl to 1 Ru", "RuCl3*": "Ru to 3 Ru; Cl to 1 Ru (×2); Cl to 2 Ru", "Ru(C2H5)Cl3*": "Ru to 3 Ru; Cl to 2 Ru; Cl to 3 Ru; Cl to 1 Ru"}, "at_the_top": {"bonds_to_the_slab_Å": {"Zn1–Ru(s)": [2.54, 2.6, 2.73], "C9–Ru(s)": [2.27], "Cl16–Ru(s)": [2.46], "Ru17–Ru(s)": [2.34], "Cl18–Ru(s)": [2.51, 2.59], "Cl19–Ru(s)": [2.42], "Cl20–Ru(s)": [2.5, 2.62]}, "own_bonds_Å": {"Zn1–C2": 2.2, "C2–C5": 1.51, "Zn1–C9": 2.31, "C9–C12": 1.52, "Zn1–Cl16": 2.5, "C2–Ru17": 2.33, "Ru17–Cl18": 2.38, "Ru17–Cl19": 2.4, "Ru17–Cl20": 2.4}, "bader_charge_e": -1.13, "bader_charges_e": {"Zn1": 0.69, "C2": -0.38, "C5": 0.04, "C9": -0.27, "C12": 0.02, "Cl16": -0.53, "Ru17": 0.61, "Cl18": -0.45, "Cl19": -0.47, "Cl20": -0.46}, "work_function_eV": {"clean": 5.29, "with_it": 4.56}, "d_band_centre_of_the_bonded_atoms_when_clean_eV": -1.46, "largest_move_of_a_slab_atom_Å": 0.15}}, "notes": ["Zn(C2H5)Cl* has no energy, as it relaxed to Zn(C2H5)* + Cl*.", "Whatever has over nine atoms other than H is in a wider cell than the rest. Each energy is taken against its own cell's clean slab."], "run_times": ["a search for a fragment's poses with the learned potential PET-MAD (116 atoms): 1,543 s on 16 vCPUs (AMD EPYC).", "a search for a step's saddles with the learned potential PET-MAD (120 atoms): 6,054 s on 16 vCPUs (Intel Xeon).", "rev-vdW-DF2 search for a saddle and its ends in our DFT code, with the learned potential PET-MAD choosing the steps (120 atoms): 6,352 s on 16 vCPUs (Intel Xeon).", "rev-vdW-DF2 relaxation of a slab in our DFT code (100 atoms): 82 s on 16 vCPUs (AMD EPYC).", "rev-vdW-DF2 single point on a slab in our DFT code, with a search for lower electronic states, 3 runs (100 to 120 atoms): 47 to 1,052 s each on 16 vCPUs (AMD EPYC).", "r²SCAN+rVV10 single point on a slab in our DFT code, with a search for lower electronic states, 2 runs (100 to 120 atoms): 266 to 791 s each on 16 vCPUs (AMD EPYC, Intel Xeon).", "optB88-vdW single point on a slab in our DFT code, with a search for lower electronic states, 2 runs (100 to 120 atoms): 78 to 283 s each on 16 vCPUs (AMD EPYC, Intel Xeon).", "RPBE single point on a slab in our DFT code, with a search for lower electronic states, 2 runs (100 to 120 atoms): 54 to 92 s each on 16 vCPUs (AMD EPYC).", "searches for saddles and their ends with a learned potential, and not DFT (120 atoms): 33 s on one shared H100.", "rev-vdW-DF2 force constants of an adsorbate by finite differences in our DFT code, 4 runs (120 atoms): 1,347 to 2,433 s each on 16 vCPUs (AMD EPYC, Intel Xeon)."]}